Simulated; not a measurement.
{"material": "4 layers of InSe, stacked as AbbA BccB CaaC AccA", "series": ["4 layers of InSe: the stacking changes"], "method": "Plane-wave PAW DFT in VASP, with static nuclei and a dipole correction, for a free-standing stack. It's relaxed in r²SCAN+rVV10 at 380 eV and 9×9 k-points, and again in each of rev-vdW-DF2, optB86b-vdW and LDA, on that method's own lattice. The lattice is the lone layer's. HSE06-D3(BJ) gives single points on the r²SCAN+rVV10 structures, at 350 eV and 6×6 k-points. Levels are generalised Kohn–Sham ones, on the mesh and the lines of symmetry, or for HSE06 on its mesh and at the main method's edges and valleys. Spin–orbit coupling is left out unless it's named, and starts with spin were tried in r²SCAN+rVV10. Each layer's type of structure is assumed, and it may never have been made in that form. The stacking is chosen, and keeps its threefold symmetry. It needn't be the lowest. The FFT grids are set by hand, so that compared runs share them, and VASP warns wherever one is under its accurate size.", "definitions": "A stacking's letters are its planes' sites from the bottom, with capitals for the anions and a space between layers. Two layers are parallel if the sites run the same way from the first plane of each to its second. The binding energy is against the layers alone on the same lattice, per area of one interface, and a spacing is between the facing planes of atoms. The potential's step is the electrostatic potential in the vacuum above less that below, and so is positive where the dipole points up. An electron's vacuum level is that much higher below than above. The polarisation is the dipole per area, which is ε₀ times the step. The moved electrons are those that cross the middle of a gap as the layers are put together.", "known_errors": ["Against measurements, r²SCAN+rVV10's mean absolute error, as a share of their mean, is 16% for the steps of BN's and four dichalcogenides' parallel stacks of 2 to 6 layers (chiefly Wang et al., arXiv:2108.07659, and Cao et al., arXiv:2407.20303; 14 values, mostly too low; 18% in changes between like cases, with 13 of 16 the right way; mark met); 0.3% for hexagonal layers' lattice constants, against their bulk crystals' (11 values, mostly too high; 2.2% in changes between like cases, with 53 of 53 the right way; mark met); 1.6% for the distances between layers' middles, against their bulk crystals' (13 values, mostly too high; 3.4% in changes between like cases, with 67 of 67 the right way; mark met). The marks are our own, and were set beforehand.", "r²SCAN+rVV10's steps are 10% off measured ones in bilayers and 20% in thicker stacks, for BN and dichalcogenides. It puts MoS₂'s above those of WS₂, MoSe₂ and WSe₂, where the one study of all four puts it lowest.", "The LDA has no long-range dispersion. Its binding energies in an early sample of bilayers differ from r²SCAN+rVV10's by 34% (144 cases, mostly below, and 50% at worst).", "Band edges and gaps weren't checked against measurements. These methods' gaps, HSE06's included, are usually under a free layer's quasiparticle gap."], "doubts": ["Some of these results are doubtful; see the notes after them."], "layers": [{"layer": "InSe", "structure": "of GaSe's type", "r²SCAN+rVV10": {"own_lattice_constant_A": 4.005, "strain_percent": 0.0, "size_of_its_own_step_V": 0.0}}], "each_layer_against_the_one_below": ["parallel", "parallel", "antiparallel"], "lattice_constant_A": {"r²SCAN+rVV10": 4.005, "rev-vdW-DF2": 4.035, "optB86b-vdW": 4.022, "LDA": 3.951}, "binding_energy_meV_per_A2": {"r²SCAN+rVV10": 14.87, "LDA": 10.08}, "spacings_from_the_bottom_A": {"r²SCAN+rVV10": [3.12, 3.114, 3.166], "rev-vdW-DF2": [3.009, 3.004, 3.08], "optB86b-vdW": [3.009, 3.004, 3.075], "LDA": [2.866, 2.868, 2.95]}, "potential's_step_mV": {"r²SCAN+rVV10": -1.9, "rev-vdW-DF2": -14.5, "optB86b-vdW": -16.6, "LDA": -24.9}, "methods_agree_on_its_sign": "too small to tell in some", "polarisation_pC_per_m": {"r²SCAN+rVV10": -0.017, "rev-vdW-DF2": -0.128, "optB86b-vdW": -0.147, "LDA": -0.22}, "rise_of_the_mean_potential_at_the_atoms_from_each_layer_to_the_next_mV": {"r²SCAN+rVV10": [12.7, -1.6, -13.5], "rev-vdW-DF2": [12.6, -9.6, -19.3], "rev-vdW-DF2 with spin–orbit coupling": [12.5, -9.7, -19.2], "optB86b-vdW": [10.7, -10.2, -18.5], "LDA": [5.8, -15.2, -17.8]}, "electrons_moved_up_across_each_gap_1e12_per_cm2": {"r²SCAN+rVV10": [0.19, 0.32, 0.1]}, "gap_eV": {"r²SCAN+rVV10": 1.179, "rev-vdW-DF2": 0.602, "rev-vdW-DF2 with spin–orbit coupling": 0.584, "optB86b-vdW": 0.677, "LDA": 0.682, "HSE06": 1.511}, "valence_and_conduction_edges_against_the_vacuum_above_eV": {"r²SCAN+rVV10": [-5.728, -4.55], "rev-vdW-DF2": [-5.643, -5.041], "rev-vdW-DF2 with spin–orbit coupling": [-5.616, -5.032], "optB86b-vdW": [-5.617, -4.94], "LDA": [-5.563, -4.881], "HSE06": [-5.934, -4.423]}, "their_places": {"r²SCAN+rVV10": ["0.11 of the way from Γ to K, with 16%, 36%, 34% and 14% on the layers from the bottom", "Γ, with 19%, 30%, 31% and 20% on the layers from the bottom"], "rev-vdW-DF2 with spin–orbit coupling": ["0.15 of the way from Γ to K, with 17%, 36%, 33% and 14% on the layers from the bottom", "Γ, with 22%, 27%, 28% and 24% on the layers from the bottom"], "HSE06": ["0.11 of the way from Γ to K, with 16%, 37%, 34% and 13% on the layers from the bottom", "Γ, with 18%, 31%, 32% and 20% on the layers from the bottom"]}, "r²SCAN+rVV10_structure": {"cell_A": [[3.4685, -2.0026, 0.0], [3.4685, 2.0026, 0.0], [0.0, 0.0, 45.0]], "fractional_positions": {"Se": "0.0000 0.0000 0.1582; 0.0000 0.0000 0.2770; 0.3333 0.3333 0.3464; 0.3333 0.3333 0.4651; 0.6667 0.6667 0.5343; 0.6667 0.6667 0.6531; 0.0000 0.0000 0.7235; 0.0000 0.0000 0.8423", "In": "0.3333 0.3333 0.1866; 0.3333 0.3333 0.2486; 0.6667 0.6667 0.3748; 0.6667 0.6667 0.4367; 0.0000 0.0000 0.5628; 0.0000 0.0000 0.6247; 0.6667 0.6667 0.7519; 0.6667 0.6667 0.8139"}}, "notes_on_the_results": {"doubts": ["At HSE06's coarser settings r²SCAN+rVV10's step is -0.7 mV, in place of -1.9, so HSE06's isn't given."]}, "run_times": ["r²SCAN+rVV10 relaxation in VASP, 3 runs (4 atoms): 139 to 314 s each on 8 vCPUs (AMD EPYC, Intel Xeon).", "r²SCAN+rVV10 relaxation in VASP (16 atoms): 1,791 s on 16 vCPUs (AMD EPYC).", "r²SCAN+rVV10 single point and bands in VASP (16 atoms): 629 s on 32 vCPUs (AMD EPYC).", "rev-vdW-DF2 relaxation in VASP, 2 runs (4 atoms): 170 to 203 s each on 8 vCPUs (AMD EPYC).", "rev-vdW-DF2 relaxation in VASP (16 atoms): 634 s on 16 vCPUs (AMD EPYC).", "rev-vdW-DF2 single point and bands in VASP (16 atoms): 354 s on 16 vCPUs (AMD EPYC).", "rev-vdW-DF2 single point and bands with spin–orbit coupling in VASP (16 atoms): 1,363 s on 32 vCPUs (AMD EPYC).", "optB86b-vdW relaxation in VASP, 2 runs (4 atoms): 135 to 178 s each on 8 vCPUs (AMD EPYC).", "optB86b-vdW relaxation in VASP (16 atoms): 379 s on 16 vCPUs (AMD EPYC).", "optB86b-vdW single point and bands in VASP (16 atoms): 516 s on 16 vCPUs (AMD EPYC).", "LDA relaxation in VASP, 2 runs (4 atoms): 49 to 68 s each on 8 vCPUs (AMD EPYC).", "LDA relaxation in VASP (16 atoms): 538 s on 16 vCPUs (AMD EPYC).", "LDA single point and bands in VASP (16 atoms): 480 s on 16 vCPUs (AMD EPYC).", "r²SCAN+rVV10 single points with spin in VASP (16 atoms): 1,371 s on 16 vCPUs (AMD EPYC).", "r²SCAN+rVV10 single points of the layers, together and alone, in VASP (16 atoms): 1,016 s on 16 vCPUs (AMD EPYC).", "HSE06-D3(BJ) single point in VASP (16 atoms): 2,345 s on 32 vCPUs (AMD EPYC)."]}